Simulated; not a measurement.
{"material": "GaN with Ca on 4.17% of the cation sites and Ti on 4.17% of the cation sites, stress-free", "wanted": "its permittivity, stiffness and piezoelectric constants", "series": ["Wurtzites with 2 Ca on cation sites and 2 Ti on cation sites, in a cell of 48 formula units, stress-free: the host changes", "GaN with 2 X on cation sites and 2 Ti on cation sites, in a cell of 48 formula units, stress-free: the element X changes", "GaN with 2 Ca on cation sites and 2 X on cation sites, in a cell of 48 formula units, stress-free: the element X changes", "GaN with n Ca on cation sites and n Ti on cation sites, in a cell of 48 formula units, stress-free: the number n changes"], "method": "Plane-wave PAW DFT in our DFT code, at 0 K, in a neutral periodic cell of 48 formula units, Ga44Ca2Ti2N48, with a smooth cutoff centred at 570 eV (510 in HSE06). Structures were searched with the learned potential PET-MAD, and relaxed on the forces of r²SCAN+rVV10. The cations are in one fixed quasi-random arrangement. The cell's a and c are relaxed, and it keeps its hexagonal shape. Values in r²SCAN, PBEsol, LDA and HSE06 are each relaxed again in that functional, on its own lattice. Gaps are between the last filled and the first empty level on four k-points that include Γ, after a search for lower electronic states. Optical permittivities and Born charges are by perturbation theory, on k-points that our DFT code refines. The ions' harmonic response, the stiffness and the Berry phases are by finite differences on a shifted 2×2×2 k-mesh, and in HSE06 on those four points.", "definitions": "Permittivities are relative and at fixed strain, stiffnesses are at fixed field, and piezoelectric constants are the proper ones. All are those of one domain, with no part from moving walls, hopping defects or a change of phase. Axis 3 is c, from a cation to the anion that it bonds along c, and the tensors are averaged about it. d33f = e33/C33 and e31f = e31 − e33·C13/C33 are a clamped film's, kt² = e33²/(e33² + ε₀·ε33·C33), and the sound speed is the longitudinal one at open circuit. The effective polar frequency is that at which one vibration with all the Born charges' strength would give the ions' part of the permittivity. The shifts are means along axis 3, for a field or a strain along it, and linearity is tested only there. Coordinations are Hoppe's effective ones.", "known_errors": ["Mean errors of r²SCAN+rVV10 against measurements at room temperature, with marks that were set beforehand: undoped wurtzites' stiffness, 5% on 15 values (mark 10%); undoped wurtzites' piezoelectric constants, 17% on 6 values (mark 20%); undoped wurtzites' static permittivity, 8% on 5 values (mark 15%); d33 in wurtzite alloys other than AlScN, 57% on 4 values (mark 30%), which misses; their gain in d33, 37% on 6 changes with doping (mark 50%); wurtzites' optical permittivity, 12% on 11 values (mark 10%) and 37% on 5 changes with doping (mark 50%), which misses.", "For GaN alone, the sizes were off by these amounts: static permittivity +0 to +1% (2 values); stiffness −2 to +5% (5 values); optical permittivity +1% (1 value).", "Most alloys' measured values are films' or resonators', and laboratories differ by up to about half, so that error may not all be the method's. Strained films, GaN's piezoelectric constants and hosts other than AlN, GaN and ZnO weren't checked against measurements.", "Against denser k-meshes, in three alloys, the semilocal permittivities, stiffnesses and e33 moved by 0.2% at most, and the shears' e by under 2%.", "In 8 polar cells VASP, along our DFT code's patterns of shifts, differed on average by 12.6% in the ions' part of ε33, 1.2% in e33 and 0.3% in C33.", "In 12 nitride alloys, the standard deviation between two or three quasi-random arrangements was 0 to 8% in e33, 1 to 12% in d33f and 0 to 5% in ε33."], "phases": {"wurtzite": {"static_permittivity_33": {"r²SCAN+rVV10": 11.25, "r²SCAN": 11.34, "PBEsol": 11.95, "LDA": 11.48, "HSE06": 10.97}, "static_permittivity_11": {"r²SCAN+rVV10": 10.04, "r²SCAN": 10.11, "PBEsol": 10.65, "LDA": 10.27, "HSE06": 9.74}, "optical_permittivity_33": {"r²SCAN+rVV10": 5.74, "r²SCAN": 5.73, "PBEsol": 6.25, "LDA": 6.07, "HSE06": 5.37}, "optical_permittivity_11": {"r²SCAN+rVV10": 5.56, "r²SCAN": 5.55, "PBEsol": 6.04, "LDA": 5.88, "HSE06": 5.21}, "e33_C_per_m2": {"r²SCAN+rVV10": 0.88, "r²SCAN": 0.82, "PBEsol": 0.84, "LDA": 0.91, "HSE06": 0.85}, "e31_C_per_m2": {"r²SCAN+rVV10": -0.42, "r²SCAN": -0.39, "PBEsol": -0.41, "LDA": -0.45, "HSE06": -0.39}, "e15_C_per_m2": {"r²SCAN+rVV10": -0.3, "r²SCAN": -0.27, "PBEsol": -0.28, "LDA": -0.31, "HSE06": -0.28}, "d33_pm_per_V": {"r²SCAN+rVV10": 3.5, "r²SCAN": 3.2, "PBEsol": 3.6, "LDA": 3.6, "HSE06": 3.3}, "d31_pm_per_V": {"r²SCAN+rVV10": -1.7, "r²SCAN": -1.6, "PBEsol": -1.7, "LDA": -1.8, "HSE06": -1.6}, "d15_pm_per_V": {"r²SCAN+rVV10": -3.4, "r²SCAN": -3.1, "PBEsol": -3.4, "LDA": -3.6, "HSE06": -3.0}, "d33f_pm_per_V": {"r²SCAN+rVV10": 2.48, "r²SCAN": 2.33, "PBEsol": 2.52, "LDA": 2.55, "HSE06": 2.39}, "e31f_C_per_m2": {"r²SCAN+rVV10": -0.69, "r²SCAN": -0.63, "PBEsol": -0.67, "LDA": -0.73, "HSE06": -0.64}, "thickness_coupling_kt2_percent": {"r²SCAN+rVV10": 2.1, "r²SCAN": 1.9, "PBEsol": 2.0, "LDA": 2.2, "HSE06": 2.0}, "C33_GPa": {"r²SCAN+rVV10": 354, "r²SCAN": 350, "PBEsol": 335, "LDA": 357, "HSE06": 354}, "C11_GPa": {"r²SCAN+rVV10": 333, "r²SCAN": 331, "PBEsol": 315, "LDA": 335, "HSE06": 337}, "C12_GPa": {"r²SCAN+rVV10": 136, "r²SCAN": 132, "PBEsol": 128, "LDA": 139, "HSE06": 133}, "C13_GPa": {"r²SCAN+rVV10": 106, "r²SCAN": 102, "PBEsol": 100, "LDA": 109, "HSE06": 104}, "C44_GPa": {"r²SCAN+rVV10": 88, "r²SCAN": 89, "PBEsol": 83, "LDA": 87, "HSE06": 92}, "sound_speed_along_c_km_per_s": {"r²SCAN+rVV10": 7.86, "r²SCAN": 7.83, "PBEsol": 7.65, "LDA": 7.81, "HSE06": 7.88}, "gap_eV": {"r²SCAN+rVV10": 2.34, "r²SCAN": 2.34, "PBEsol": 1.87, "LDA": 2.1, "HSE06": 3.24}, "lattice_constants_A": {"r²SCAN+rVV10": [3.206, 5.195], "r²SCAN": [3.213, 5.206], "PBEsol": [3.211, 5.204], "LDA": [3.181, 5.158], "HSE06": [3.214, 5.199]}, "what_explains_them_in_r²SCAN+rVV10": {"c_over_a": 1.62, "mean_u": 0.3778, "least_and_most_buckling_of_a_column_A": [0.47, 0.69], "volume_per_cation_site_A3": 23.13, "density_g_per_cm3": 5.858, "by_element": {"Ga": {"coordination": 4.0, "bond_A": 1.948, "bader_charge_e": 1.66, "born_charge_11_33_e": [2.66, 2.79], "shift_against_N_pm_per_MV_per_cm": 0.25, "shift_against_N_pm_per_percent_of_strain": 0.8}, "Ca": {"coordination": 4.0, "bond_A": 2.237, "bader_charge_e": 1.45, "born_charge_11_33_e": [2.18, 2.3], "shift_against_N_pm_per_MV_per_cm": 0.26, "shift_against_N_pm_per_percent_of_strain": 2.94}, "Ti": {"coordination": 4.0, "bond_A": 1.926, "bader_charge_e": 2.05, "born_charge_11_33_e": [3.3, 3.79], "shift_against_N_pm_per_MV_per_cm": 0.23, "shift_against_N_pm_per_percent_of_strain": 1.56}, "N": {"coordination": 3.9, "bond_A": 1.95, "bader_charge_e": -1.67, "born_charge_11_33_e": [-2.67, -2.82]}}, "largest_shear_stress_that_the_held_shape_leaves_GPa": 0.2, "effective_polar_frequency_11_33_per_cm": [544, 518], "ions'_part_of_the_permittivity_33": {"linear": 5.51, "between fields of ±1 MV/cm": 5.51}, "with_the_ions_clamped": {"e33_C_per_m2": -0.89, "C33_GPa": 435}, "ions'_part_of_e33_C_per_m2": {"linear": 1.77, "between strains of ±0.5%": 1.77}}}}, "changes": {"from": "GaN, stress-free", "the wurtzite phase's static permittivity along c": {"r²SCAN+rVV10": 0.71, "r²SCAN": 0.71, "PBEsol": 0.76, "LDA": 0.78, "HSE06": 0.69, "methods_agree_on_the_sign": "yes"}, "the wurtzite phase's e33, in C/m²": {"r²SCAN+rVV10": 0.09, "r²SCAN": 0.09, "PBEsol": 0.09, "LDA": 0.1, "HSE06": 0.08, "methods_agree_on_the_sign": "yes"}, "the wurtzite phase's d33 with its plane clamped, in pm/V": {"r²SCAN+rVV10": 0.52, "r²SCAN": 0.51, "PBEsol": 0.56, "LDA": 0.57, "HSE06": 0.47, "methods_agree_on_the_sign": "yes"}, "the wurtzite phase's thickness coupling kt², in %": {"r²SCAN+rVV10": 0.5, "r²SCAN": 0.5, "PBEsol": 0.5, "LDA": 0.5, "HSE06": 0.4, "methods_agree_on_the_sign": "yes"}, "the wurtzite phase's C33, in GPa": {"r²SCAN+rVV10": -50, "r²SCAN": -49, "PBEsol": -47, "LDA": -52, "HSE06": -47, "methods_agree_on_the_sign": "yes"}}, "r²SCAN+rVV10_structure_of_the_wurtzite_phase": {"cell_A": [[9.619, 0.0, 0.0], [0.0, 11.107, 0.0], [0.0, 0.0, 10.39]], "fractional_positions": {"Ga": "0.9993 0.0011 0.0008; 0.1664 0.2505 0.9983; 0.0005 0.1668 0.2503; 0.1633 0.4152 0.2484; 0.9993 0.9993 0.5001; 0.1657 0.2530 0.5001; 0.0002 0.1673 0.7494; 0.1625 0.4168 0.7491; 0.0000 0.4996 0.9988; 0.1656 0.7488 0.9995; 0.0018 0.6650 0.2517; 0.1629 0.9153 0.2488; 0.9943 0.4998 0.5032; 0.1594 0.7510 0.5015; 0.9989 0.6656 0.7496; 0.1637 0.9167 0.7562; 0.3332 0.9995 0.0002; 0.5019 0.2500 0.0038; 0.3321 0.1707 0.2473; 0.5000 0.4144 0.2508; 0.5007 0.2479 0.4982; 0.3338 0.1609 0.7540; 0.3339 0.4997 0.0052; 0.4999 0.7486 0.9967; 0.3305 0.6683 0.2492; 0.5036 0.9176 0.2488; 0.5041 0.7507 0.5010; 0.3290 0.6715 0.7478; 0.5003 0.9160 0.7544; 0.6682 0.0001 0.9998; 0.8332 0.2488 0.9990; 0.6684 0.1655 0.2507; 0.8370 0.4135 0.2506; 0.6696 0.9979 0.5009; 0.8333 0.2477 0.5010; 0.6664 0.1612 0.7484; 0.8345 0.4164 0.7505; 0.6678 0.4993 0.0015; 0.8349 0.7512 0.9979; 0.8346 0.9203 0.2522; 0.6747 0.5002 0.5005; 0.8359 0.7532 0.5005; 0.6718 0.6685 0.7493; 0.8360 0.9175 0.7503", "Ca": "0.3344 0.0037 0.4980; 0.4969 0.4158 0.7454", "Ti": "0.3272 0.5037 0.4914; 0.6680 0.6677 0.2486", "N": "0.9987 0.0016 0.1876; 0.1638 0.2513 0.1855; 0.0008 0.1669 0.4391; 0.1596 0.4209 0.4370; 0.0007 0.0017 0.6894; 0.1681 0.2504 0.6895; 0.0002 0.1670 0.9377; 0.1683 0.4180 0.9379; 0.9992 0.5002 0.1873; 0.1655 0.7479 0.1871; 0.9963 0.6631 0.4393; 0.1457 0.9058 0.4304; 0.9991 0.4991 0.6902; 0.1622 0.7525 0.6898; 0.9993 0.6658 0.9385; 0.1640 0.9152 0.9451; 0.3334 0.9996 0.1922; 0.5035 0.2492 0.1915; 0.3310 0.1936 0.4271; 0.5029 0.4218 0.4442; 0.3308 0.9943 0.7138; 0.4994 0.2251 0.6798; 0.3342 0.1680 0.9438; 0.5007 0.4177 0.9619; 0.3316 0.5004 0.1960; 0.5004 0.7467 0.1873; 0.3324 0.6709 0.4380; 0.5225 0.9052 0.4301; 0.3080 0.5136 0.6688; 0.5010 0.7482 0.6893; 0.3329 0.6654 0.9375; 0.5022 0.9149 0.9439; 0.6692 0.0002 0.1869; 0.8338 0.2494 0.1878; 0.6685 0.1649 0.4377; 0.8347 0.4128 0.4370; 0.6689 0.9946 0.6898; 0.8325 0.2494 0.6893; 0.6670 0.1660 0.9381; 0.8334 0.4160 0.9401; 0.6698 0.5022 0.1945; 0.8337 0.7504 0.1896; 0.6704 0.6655 0.4332; 0.8346 0.9176 0.4389; 0.6883 0.5110 0.6817; 0.8364 0.7531 0.6882; 0.6684 0.6664 0.9400; 0.8344 0.9166 0.9390"}}, "run_times": ["one phase's search with PET-MAD, and its r²SCAN+rVV10 relaxations in our DFT code, 2 runs (96 atoms): 135 to 169 s each on 8 vCPUs (AMD EPYC).", "r²SCAN+rVV10 relaxations and responses to fields and strains, for 1 phase, in our DFT code (96 atoms): 121 s on one H200.", "the phases relaxed again in r²SCAN, in our DFT code, with steps from PET-MAD (96 atoms): 65 s on 8 vCPUs (AMD EPYC).", "r²SCAN relaxations and responses to fields and strains, for 1 phase, in our DFT code (96 atoms): 72 s on one H200.", "the phases relaxed again in PBEsol, in our DFT code, with steps from PET-MAD (96 atoms): 39 s on 8 vCPUs (Intel Xeon).", "PBEsol relaxations and responses to fields and strains, for 1 phase, in our DFT code (96 atoms): 66 s on one H200.", "the phases relaxed again in LDA, in our DFT code, with steps from PET-MAD (96 atoms): 52 s on 8 vCPUs (AMD EPYC).", "LDA relaxations and responses to fields and strains, for 1 phase, in our DFT code (96 atoms): 65 s on one H200.", "HSE06 relaxations and responses to fields and strains, for 1 phase, in our DFT code (96 atoms): 192 s on one H200."]}